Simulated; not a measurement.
{"property": "charge levels of a point defect", "host": "4H-SiC", "formula": "SiC", "space_group": "P6_3mc", "defect": "Ga on a site of Si", "symbol": "Ga_Si", "method": "The defects' values and the gaps are calculated by DFT, and not measured. The main ones are the hybrid HSE06's, with r²SCAN's beside them where those were obtained. The program is the DFT code, a plane-wave PAW code, at 420 eV, with one mean-value k-point in each supercell. In every functional the cell is held at r²SCAN's lattice, and the host's sites and the distances between them are r²SCAN's. At each charge r²SCAN relaxed many starts in the small cell (sites, bonds made or broken, spins and random moves), and the best of those in the main cell. HSE06 then relaxed the best few at the charges that might be stable, with further starts where a carrier might settle on one atom. In the main cell the lowest states' energies add r²SCAN's change from that k-point to a 2×2×2 mesh. Charged cells have Kumagai and Oba's correction (Phys. Rev. B 89, 195205), by our own code, with the static permittivity. Band edges are the perfect crystal's in the same functional, a hybrid's from a coarse mesh plus r²SCAN's change to a fine one, and they aren't shifted to the measured gap. As a check of the size, r²SCAN's lowest structures were relaxed again in the large cell. There is no spin–orbit coupling, dispersion term or vibrational energy. Each run's spin is collinear and fixed. Open shells with no net spin were tried only on dangling bonds in a covalent crystal, or where some moments had turned over by themselves. Holes on separate anions were mostly tried only with parallel spins, so their net spin is undecided.", "known_error": "Against 60 measured levels of pairs, most of them in Si and none a deep one in an oxide, this method's HSE06 missed by 0.09 eV on average and by at most 0.42, so close levels or spins may be in the wrong order, and 14 of the 60 came out metastable or at or beyond a band's edge. Against 18 measured binding energies HSE06 missed by 0.21 eV on average and by at most 0.74, nearly always binding too strongly. Other functionals' values weren't checked against measurements. Levels in wide-gap oxides and nitrides are probably less sure, since they move with the share of exact exchange. The large cell moved about 95% of r²SCAN's levels and bindings by 0.09 eV or less, though it tends to move a layered host's further. Searching 61 defects again, with three times the random moves, found a lower state in HSE06 for 5 of them, by 0.2 to 0.5 eV, and at 7 of 183 stable charges.", "definitions": "Each charge has the lowest sites, shape and spin that were found for it, so a level may join states on unlike sites. Levels are thermodynamic. Stable charges, structures and unlabelled values are HSE06's. A level at or just beyond an edge is of a localised state, and may lie inside the real gap, above all where HSE06's is too narrow. Another functional's values are for the same charges, from its own valence band, and may lie outside its own gap. They're left out where no such state was obtained in it, or its lowest isn't counted. A state isn't counted if a carrier has over 30% of its weight spread on the far half of the atoms, so shallow, hydrogen-like levels are missing, and such a donor or acceptor shows as charged across the gap. Nor is one in which the host breaks down at an extreme charge, by joining its anions with more holes than the parts bring or by further atoms leaving their sites, though most that have a milder charge's shape do count, as do most pairs with v_O at +2. Such states weren't searched in full. A state's energy is its cell's less the perfect cell's, with its electrons exchanged at the valence band's top and no reservoir for its atoms. Its nearest atoms are in Å from its middle. An atom's moment is the spin in its share of the cell, which can be a neighbour's dangling bond's. A small v is a vacancy.", "notes_with_values_in_HSE06_unless_they_name_another_method": [], "band_gap_eV": {"HSE06": 3.14, "r2SCAN": 2.6}, "stable_charges_in_HSE06": [0, -1], "charge_transition_levels": [{"transition": "(0/-1)", "above_valence_band_eV": {"HSE06": 0.23, "r2SCAN": 0.11}, "below_conduction_band_in_HSE06_eV": 2.91}], "states": [{"method": "HSE06, with r²SCAN's change to the finer mesh in its energy", "charge": 1, "stable_for_fermi_levels_eV": null, "net_spin_μB": 0, "structure": "One Ga lies on a 4-fold site of Si, with 4 C at 1.97 to 2.07 Å.", "energy_eV": {"HSE06": -3143.9}, "of_which_Kumagai_Oba_correction_eV": 0.12}, {"method": "HSE06, with r²SCAN's change to the finer mesh in its energy", "charge": 0, "stable_for_fermi_levels_eV": [0.0, 0.23], "net_spin_μB": 1, "structure": "One Ga lies on a 4-fold site of Si, with 4 C at 1.98 to 2.08 Å. Its largest moments, in μB, are 0.27 on C.", "energy_eV": {"HSE06": -3144.057}, "of_which_Kumagai_Oba_correction_eV": 0, "nearest_atoms": ["Ga 0.00 0.00 0.00", "C 0.01 0.04 1.98", "C -1.63 -0.88 -0.70", "C 1.64 -0.88 -0.70", "C 0.01 1.96 -0.71"], "next_state_found": {"method": "HSE06, with r²SCAN's change to the finer mesh in its energy", "higher_by_eV": {"HSE06": 0.05}, "net_spin_μB": 1, "structure": "One Ga lies on a 4-fold site of Si, with 4 C at 1.97 to 2.08 Å. Its largest moments, in μB, are 0.28 on C and 0.10 on C."}}, {"method": "HSE06, with r²SCAN's change to the finer mesh in its energy", "charge": -1, "stable_for_fermi_levels_eV": [0.23, 3.14], "net_spin_μB": 0, "structure": "One Ga lies on a 4-fold site of Si, with 4 C at 2.00 Å.", "energy_eV": {"HSE06": -3143.83}, "of_which_Kumagai_Oba_correction_eV": 0.141, "nearest_atoms": ["Ga 0.00 0.00 0.00", "C 1.63 -0.94 -0.67", "C 0.00 1.88 -0.67", "C -1.63 -0.94 -0.67", "C 0.00 0.00 2.00"], "next_state_found": {"method": "HSE06, with r²SCAN's change to the finer mesh in its energy", "higher_by_eV": {"HSE06": 0.06}, "net_spin_μB": 0, "structure": "One Ga lies on a 4-fold site of Si, with 4 C at 2.00 Å."}}], "search": {"charges_tried": [-3, -2, -1, 0, 1, 2, 3], "r2SCAN_relaxations_in_the_small_cell": 309, "r2SCAN_relaxations_in_the_main_cell": 14, "HSE06_relaxations": 7}, "host_crystal": {"lattice": "relaxed in r²SCAN", "primitive_cell_Å": ["3.0775 0.0000 0.0000", "-1.5388 2.6652 0.0000", "0.0000 0.0000 10.0765"], "atoms_Å": ["Si 0.0000 0.0000 10.0762", "Si 0.0000 0.0000 5.0380", "Si 0.0000 1.7768 2.5194", "Si 1.5388 0.8884 7.5577", "C 0.0000 0.0000 1.8885", "C 0.0000 0.0000 6.9268", "C 0.0000 1.7768 4.4143", "C 1.5388 0.8884 9.4526"], "static_permittivity_in_r2SCAN_xx_yy_zz": [9.7, 9.7, 10.4], "supercells": {"small": {"atoms": 96, "nearest_image_Å": 10.7}, "main": {"atoms": 160, "nearest_image_Å": 12.3, "matrix": [[0, 4, 0], [2, -1, -1], [-5, -2, 0]], "k_point": [0.188, 0.145, 0.25]}, "large": {"atoms": 320, "nearest_image_Å": 15.9}}}, "run_times": ["search of many r²SCAN relaxations, four at a time, in the small cell, 7 runs (96 atoms): 268 to 744 s each on 16 vCPUs (AMD EPYC).", "r²SCAN relaxation, in the main cell, 15 runs: 28 to 102 s each on 8 vCPUs (AMD EPYC).", "HSE06 band edges, in the primitive cell (8 atoms): 8 s on 32 vCPUs (AMD EPYC).", "r²SCAN band edges, in the primitive cell, 2 runs (8 atoms): 6 to 10 s each on 32 vCPUs (AMD EPYC).", "HSE06 relaxation, in the main cell, 8 runs: 5 to 10 s each on one H100.", "r²SCAN single point, in the main cell on 2×2×2 k-points, 15 runs: 30 to 98 s each on 16 vCPUs (AMD EPYC).", "r²SCAN single point, in the main cell, 7 runs: 21 to 47 s each on 8 vCPUs (AMD EPYC).", "r²SCAN relaxation, in the large cell: 31 s on 32 vCPUs (AMD EPYC).", "r²SCAN relaxation, in the large cell, 3 runs: 4 to 7 s each on one H100."]}